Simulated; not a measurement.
{"formula": "ZnGa2Se4", "space_group": "I-4", "property": "surface energy and band edges", "of": {"face": "(1 0 2)", "terminations": ["ZnGa2Se3, with Se at 0.13 Å beneath it as cut", "Se, with ZnGa2Se3 at 0.13 Å beneath it as cut"]}, "method": {"name": "r²SCAN on a slab, with HSE06 for the band edges that are marked so", "program": "dft", "known_error": "In our tests on ten faces, ionisation energies were on average 0.4 eV off in HSE06 and 0.8 in r²SCAN, and up to 1.1 and 1.7 too low (MgO), and seven faces' affinities 0.3 and 0.4 eV off on average, and up to 0.9 and 1.2; the surface energy is untested."}, "notes": ["The band edges are the crystal's own, and leave out the face's states in the gap, which either side may hold.", "The cut breaks 4.6 Ga–Se (2.42 Å) and 2.3 Zn–Se (2.47 Å) bonds per nm², for the two new faces together.", "The slab's two sides differ, so its energy and stress are their means, and any pair of numbers is in the order of the terminations.", "The slab is bare and stoichiometric. A learned potential (PET-OMat) chose its cut and starting positions, from which r²SCAN relaxed it, with its middle held. A reconstruction may have been missed.", "The remaining notes are on the crystal's structure and ground state.", "The gap in r²SCAN is typically 20 to 30% too narrow, by our tests."], "values": {"mean_surface_energy_J_per_m2": 0.52, "ionisation_energy_eV": [6.27, 6.3], "electron_affinity_eV": [4.22, 4.26], "ionisation_energy_hse06_eV": [6.58, 6.61], "electron_affinity_hse06_eV": [4.06, 4.09], "filled_surface_states_above_valence_top_eV": 0.57, "mean_tensile_surface_stress_averaged_over_directions_N_per_m": 0.1, "outer_atoms_move_out_from_slab_middle_A": [{"Se": {"least": -0.02, "greatest": 0.23}, "Ga": -0.4, "Zn": -0.56}, {"Se": 0.01}]}, "structure": {"cell": {"a": 5.569, "c": 10.929}, "sites": [["Zn", "2a", 0, 0, 0], ["Ga", "2b", 0, 0, 0.5], ["Ga", "2c", 0, 0.5, 0.25], ["Se", "8g", 0.2362, 0.257, 0.6322]], "relaxed_in": "r²SCAN", "starting_structure": "a calculated one from the Materials Project", "slab": {"atoms": 63, "thickness_A": 17.6, "surface_cell": {"a": 5.57, "b": 15.6, "gamma": 90.0}}}, "ground_state": {"method": "r²SCAN", "program": "dft", "energy_above_hull_meV_per_atom": 0, "magnetic_order": "none"}, "run_times": {"this_property": ["The learned potential PET-OMat, first guess at the structure, which DFT may not use (7 atoms): 9 s on 4 vCPUs (AMD EPYC).", "The learned potential PET-OMat, screening and relaxations of candidate slabs, 5 runs (at most 128 atoms): from 57 s (1 face) to 4.2 min (13 faces) on 16 vCPUs (AMD EPYC), summing to 9.0 min.", "r²SCAN single point, 23 runs: from 16 s (42 atoms, 3 k-points, cell with vacuum) to 3.4 min (35 atoms, 90 k-points, cell with vacuum) on 16 vCPUs (AMD EPYC), summing to 26 min.", "r²SCAN single point, 9 runs: from 10 s (7 atoms, 63 k-points) to 71 s (28 atoms, 8 k-points, cell with vacuum) on 4 vCPUs (AMD EPYC), summing to 4.1 min.", "r²SCAN relaxation in a fixed cell, 8 runs (6 k-points, cell with vacuum): from 23 s (28 atoms, 6 steps) to 2.5 min (84 atoms, 5 steps) on 16 vCPUs (AMD EPYC), summing to 11 min.", "r²SCAN single point with band energies, 4 runs (cell with vacuum): from 74 s (42 atoms, 8 k-points, bands at 18 k-points) to 4.7 min (84 atoms, 6 k-points, bands at 17 k-points) on 16 vCPUs (AMD EPYC), summing to 12 min.", "r²SCAN single point with band energies (7 atoms, 4×4×4 k-mesh, bands at 1 k-point): 10 s on 4 vCPUs (AMD EPYC).", "HSE06 single point with band energies (7 atoms, 4×4×4 k-mesh, bands at 2 k-points): 33 s on 16 vCPUs (AMD EPYC).", "HSE06 single point, 3 runs (cell with vacuum): from 9.8 min (28 atoms, 6 k-points) to 21 min (56 atoms, 2 k-points) on 16 vCPUs (AMD EPYC), summing to 43 min.", "HSE06 single point (56 atoms, 4 k-points, cell with vacuum): 52 min on 32 vCPUs (AMD EPYC).", "Together these used 55 vCPU-hours.", "These runs were for 8 cuts of its faces together."]}}